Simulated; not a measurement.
{"formula": "Cs2ScBr5", "space_group": "I4mm", "property": "orbital make-up of the electronic states", "method": {"name": "r²SCAN+rVV10, with Löwdin's projections of the states", "program": "our DFT code", "known_error": "In our tests on 61 crystals, our DFT code and VASP agreed within 0.05 eV on a centre and 1 point on a share nine times in ten, but another choice of orbitals often changes a share by 10 to 60% of itself, and typically moves a centre by 0.1 eV, or by 0.3 for an early metal's d and 0.7 for a metal's p."}, "notes": ["Our DFT code projects the states on free atoms' orbitals, made orthogonal by Löwdin's method, and our own script averages over energy, so counts and shares are approximate.", "A shell's centre is the mean energy of the middle 80% of its filled states, over all its element's atoms, and its marks are the means around their 10% and 90% points. Its count includes its share of the bonds, so a formally empty shell has one too.", "Energies are from the valence-band top, and states are counted down to −17 eV. A shell may have gaps between its marks, so its centre is a mean and needn't be a level. Weight in a distant band can pull a mark far out, and the centre too.", "The shares of the highest filled and the lowest empty state are means over any states that are degenerate with them. Those within 0.3 eV can differ, since a flatter band nearby can outweigh that state.", "The rest of the states lies in shells that aren't named, such as most elements' outer s, or in no orbital, as between the atoms. Most metals' empty p shells aren't projected on, so their neighbours' counts and shares take in part of that weight.", "The empty d shell of Cs isn't projected on, so the other atoms' shares take in part of that weight.", "The d shell of Sc is wide enough to take in part of the neighbours' states, so its weight in the filled states can be too high.", "These states are calculated without spin–orbit coupling, which would split Br 4p and Cs 5p.", "The remaining notes are on the crystal's structure and ground state.", "The gap of a halide in r²SCAN+rVV10 is typically 25 to 35% too narrow, by our tests."], "caution": "The crystal's structure or ground state is in some doubt; see the notes after the results.", "structure": {"cell": {"a": 7.965, "c": 9.982}, "sites": [["Cs", "4b", 0, 0.5, 0], ["Sc", "2a", 0, 0, 0.2071], ["Br", "2a", 0, 0, 0.9606], ["Br", "8c", 0.2278, 0.2278, 0.2556]], "relaxed_in": "r²SCAN+rVV10", "starting_structure": "a calculated one from the Alexandria database"}, "values": {"filled_shells": {"Cs 5p": {"electrons_per_atom": 6.0, "centre_eV": -6.62, "lower_mark_eV": -6.7, "upper_mark_eV": -6.5}, "Sc 3d": {"electrons_per_atom": 1.6, "centre_eV": null, "lower_mark_eV": null, "upper_mark_eV": -0.9}, "Br 4p": {"electrons_per_atom": 5.5, "centre_eV": -1.2, "lower_mark_eV": -2.2, "upper_mark_eV": -0.3}}, "shares_within_0.3_eV_of_the_valence_band_top_percent": {"Br 4p": 98, "Sc 3d": 1, "the rest": 1}, "shares_within_0.3_eV_of_the_conduction_band_bottom_percent": {"Sc 3d": 84, "Br 4p": 11, "the rest": 5}, "shares_of_the_highest_filled_state_percent": {"Br 4p": 100}, "shares_of_the_lowest_empty_state_percent": {"Sc 3d": 87, "Br 4p": 5, "the rest": 8}}, "ground_state": {"method": "r²SCAN+rVV10", "program": "our DFT code", "energy_above_hull_meV_per_atom": 65, "magnetic_order": "none"}, "notes_on_the_results": {"notes": ["Part of Sc 3d lies far down, among the s bands, which pull its lower mark down to −8.3 eV, and can pull its centre too, which comes out at −1.71 eV, so neither is given as a value.", "The highest energy at which Cs 5p holds most of the states is −6.50 eV, and the next band begins 3.60 eV above that.", "The remaining notes are on the crystal's structure and ground state.", "Another structure of this formula, one from Alexandria in space group P4/mmm, lies 29 meV per atom below the crystal."]}, "run_times": {"this_property": ["Our DFT code, r²SCAN+rVV10 single point with density of states (8 atoms, 5×5×5 k-mesh, 10×10×10 k-mesh for the density of states): 37 s on 16 vCPUs (Intel Xeon)."]}}